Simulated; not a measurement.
{"formula": "Ca2Mn2Si4O11(OH)4·2H2O", "space_group": "C2", "property": "relaxed structure and formation energy", "method": {"name": "r²SCAN+U (U = 1.7 eV on Mn)", "program": "dft", "known_error": "On oxides and halides with a U in our tests, it missed measured formation enthalpies by 0.03 eV per atom and volumes by 1% on average. Its competing phases and elements may have used any of our builds. Put on one zero, their energies agreed within 0.13 meV per atom in nine of ten, but about one magnetic run in fifty ended in another state."}, "notes": ["The hull is built from a list of measured and predicted phases of these elements, in the same method. Most of those were relaxed by a learned potential and then loosely by DFT, which in a few left the potential's cell as it was.", "The energies of the metals with a U, and of O₂, F₂ and Cl₂, each have a shift that is fitted to measured formation enthalpies.", "The formation energy leaves out zero-point energy, which matters with so much hydrogen.", "A label such as H1 counts that element's sites, in the structure's order.", "In our tests on oxides, the gap in r²SCAN with a U missed measured ones by 0.5 eV on average, and was about as often too wide as too narrow.", "r²SCAN+U can choose the wrong magnetic order, or give one to a crystal that really has none."], "caution": "Some of these results are doubtful; see the notes after them.", "values": {"formation_energy_eV_per_atom": -2.283, "energy_above_hull_meV_per_atom": 15, "band_gap_eV": 1.59, "gap_is_direct": true, "least_direct_gap_eV": 1.59, "density_g_per_cm3": 2.87, "volume_Å3_per_atom": 10.22, "magnetic_order": "ferromagnetic", "kind_of_order_is_decided_in_this_method": false, "net_moment_μB_per_formula_unit": 8.0, "dimensions_of_bonding": 3, "is_polar": true, "nearest_neighbours_Å": {"H–O": 0.97, "Si–O": 1.6, "Mn–O": 1.92, "Ca–O": 2.35}, "neighbours": {"Ca": "7 O at 2.35 to 2.67 Å", "Mn": "6 O (4 at 1.92 to 1.95 and 2 at 2.21 to 2.22 Å) [MnO₆ octahedron, uneven bonds, angles 81 to 101°]", "H1": "1 O at 0.97 Å, facing 1 O at 1.97 Å (O–H···O 177°)", "H2": "1 O at 0.97 Å, facing 1 O at 2.24 Å (O–H···O 136°)", "H3 and H4": "1 O at 1.00 Å, facing 1 O at 1.69 to 1.70 Å (O–H···O 166 to 177°)", "Si1 and Si2": "4 O at 1.60 to 1.68 Å [SiO₄ tetrahedron, angles 100 to 115°]", "O1": "2 Si at 1.61 Å (163° apart)", "O2": "2 Si at 1.64 and 1.68 Å (127° apart) and 1 Ca at 2.67 Å", "O3": "2 H at 0.97 and 1.00 Å (103° apart) and 1 Ca at 2.41 Å", "O4": "1 Si at 1.61 Å, 2 Mn at 2.21 and 2.22 Å and 1 Ca at 2.48 Å", "O5 and O7": "1 Si at 1.62 Å, 1 Mn at 1.94 to 1.95 Å (Si–O–Mn 120 to 122°) and 1 Ca at 2.35 to 2.37 Å", "O6": "1 H at 0.97 Å and 2 Mn at 1.92 Å (Mn–O–Mn 107°)", "O8": "1 H at 1.00 Å, 1 Si at 1.66 Å and 1 Ca at 2.52 Å", "O9": "1 Si at 1.60 Å and 1 Ca at 2.38 Å"}, "shortest_distances_of_other_pairs_Å": {"Si–Si": 2.97, "Mn–Mn": 3.1, "Mn–Si": 3.1, "Ca–Si": 3.29, "Ca–Mn": 3.45}, "lowest_mixture_of_other_formulas": [{"formula": "CaMnSiO4(OH)", "space_group": "P2_12_12_1", "share_of_atoms": 0.545, "formation_energy_eV_per_atom": -2.627, "structure_is_from": "the Materials Project"}, {"formula": "H2O", "space_group": "Cmc2_1", "share_of_atoms": 0.273, "formation_energy_eV_per_atom": -1.094, "structure_is_from": "the Materials Project"}, {"formula": "SiO2", "space_group": "P3_221", "share_of_atoms": 0.182, "formation_energy_eV_per_atom": -3.12, "structure_is_from": "the Materials Project"}], "energy_above_that_mixture_meV_per_atom": 15}, "measured": ["Measured on Ca2Mn2Si4O11(OH)4(H2O)2 (ruizite): density 2.89 g/cm³ (calculated from X-ray cell)."], "structure": {"cell": {"a": 9.089, "b": 6.194, "c": 11.987, "beta": 90.89}, "sites": [["Ca", "4c", 0.2006, 0, 0.7538], ["Mn", "4c", 0.2489, 0.7571, 0.4984], ["H", "4c", 0.1148, 0.01, 0.3747], ["H", "4c", 0.0869, 0.8563, 0.1875], ["H", "4c", 0.1283, 0.095, 0.1743], ["H", "4c", 0.2199, 0.253, 0.9817], ["Si", "4c", 0.0348, 0.5069, 0.6522], ["Si", "4c", 0.1054, 0.5244, 0.8951], ["O", "2a", 0, 0.5618, 0], ["O", "4c", 0.0088, 0.5161, 0.2124], ["O", "4c", 0.0601, -0.0026, 0.2148], ["O", "4c", 0.1273, 0.5027, 0.4046], ["O", "4c", 0.1282, 0.7249, 0.629], ["O", "4c", 0.1393, 0.009, 0.4541], ["O", "4c", 0.1324, 0.2906, 0.6347], ["O", "4c", 0.1853, 0.2844, 0.9035], ["O", "4c", 0.2237, 0.7144, 0.8852]], "relaxed_in": "r²SCAN+U (U = 1.7 eV on Mn)", "before_relaxation": {"source": "a calculated one from the Materials Project", "space_group": "C2", "cell": {"a": 9.107, "b": 6.326, "c": 12.099, "beta": 91.5}, "sites": [["Ca", "4c", 0.2058, 0, 0.7626], ["Mn", "4c", 0.2423, 0.7713, 0.497], ["H", "4c", 0.0643, 0.0509, 0.402], ["H", "4c", 0.1124, 0.9163, 0.2555], ["H", "4c", 0.1248, 0.0974, 0.169], ["H", "4c", 0.2186, 0.255, 0.9829], ["Si", "4c", 0.0386, 0.5127, 0.6531], ["Si", "4c", 0.105, 0.5267, 0.8963], ["O", "2a", 0, 0.5684, 0], ["O", "4c", 0.0077, 0.5201, 0.2133], ["O", "4c", 0.0519, 0.0204, 0.2162], ["O", "4c", 0.1236, 0.5046, 0.4072], ["O", "4c", 0.1258, 0.7352, 0.6297], ["O", "4c", 0.1373, 0.0306, 0.4613], ["O", "4c", 0.1444, 0.304, 0.6384], ["O", "4c", 0.1787, 0.2859, 0.9049], ["O", "4c", 0.2285, 0.7099, 0.8879]]}}, "notes_on_the_results": {"notes": ["DFT reaches this structure both by itself and after a learned potential has taken the relaxation's first steps. No distortion of lower symmetry was looked for, except any that an order of spins or orbitals brings, so the crystal may be unstable against one.", "Another state ties with parallel spins, which are shown by convention.", "Through its 7 O, Ca shares edges with 2 Mn and 1 Si, and corners with 5 Si. Through its 6 O, Mn shares edges with 2 Ca and 2 Mn, and corners with 4 Si. Through its 4 O, Si1 shares an edge with 1 Ca, and corners with 2 Ca, 4 Mn and 1 Si (Si–O–Si 127°). Through its 4 O, Si2 shares corners with 3 Ca and 2 Si (Si–O–Si 127 to 163°).", "The formation energy is relative to fcc Ca, Mn's fitted energy, H₂ molecules, diamond Si and O₂'s fitted energy.", "Another structure of this formula, one from the Materials Project in space group C2 too, lies 3 meV per atom below the crystal, which counts as a tie, and has nearly the same volume.", "The magnetic order is undecided, since the lowest states are too close to rank with confidence.", "The gap depends on the order: in r²SCAN+U and on the same k-points, another state, with opposed spins and no net moment, has a gap that is 0.15 eV wider.", "Occupations of the d shells' natural orbitals, out of 1 for each spin, with U = 1.7 eV on Mn: Mn, majority 1.00, 0.99 × 3, 0.44 and minority 0.24, 0.14, 0.09, 0.05, 0.04.", "The electrons with a U may settle in several states, and this is the lowest that a search found in this cell.", "The band gap is direct, at Γ. Both edges of the gap belong to the majority spin. The valence bands are as high at the zone-boundary point k = (0, 0, 0.5), to within 0.01 eV. Here k is in the reciprocal axes of the conventional cell."]}, "run_times": {"relaxation_and_ground_state": ["The learned potential PET-OMat, first guess at the structure, which DFT may not use (33 atoms): 14 s on 4 vCPUs (Intel Xeon).", "r²SCAN+U single point, 18 runs (spin-polarised): from 10 s (33 atoms, 30 k-points, light settings) to 56 s (66 atoms, 60 k-points) on 16 vCPUs, summing to 6.8 min.", "r²SCAN+U single point, 2 runs (33 atoms, 18 k-points, spin-polarised, light settings): 28 to 40 s each on 4 vCPUs (AMD EPYC).", "r²SCAN+U search for the lowest filling of the orbitals, 3 runs (33 atoms, 9 k-points, spin-polarised, light settings): 26 to 45 s each on 4 vCPUs (AMD EPYC), summing to 1.7 min.", "r²SCAN+U relaxation, 2 runs (33 atoms, spin-polarised): 31 s (24 k-points, 11 steps) and 38 s (30 k-points, 7 steps) on 16 vCPUs (AMD EPYC).", "r²SCAN+U single point with band energies, 2 runs (33 atoms, 120 k-points, spin-polarised): 44 s (bands at 31 k-points) and 85 s (bands at 73 k-points) on 16 vCPUs (AMD EPYC).", "Together these used 2.9 vCPU-hours."]}}